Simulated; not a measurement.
{"material": "amorphous P₁₃S₆₃Se₂₄", "nominal_atomic_percent": {"P": 13.0, "S": 63.0, "Se": 24.0}, "how_its_cells_were_made": "A learned potential (a NEP) cooled 6 melts of about 100 atoms (starting temperature 1200 K) at 0.7 K/ps, under 0.3 GPa, and another, PET-MAD, annealed them. VASP, in r²SCAN+rVV10 without spin, then relaxed each glass's atoms and volume at 0 K. The melts were cooled under a load, which was chosen to bring six trial glasses near their measured densities. So fast a quench leaves more disorder than a real glass has, and the composition may really crystallise or unmix.", "cell": "Number 5 of 6. One cell's values scatter about the glass's.", "atoms_in_the_cell": {"P": 14, "S": 64, "Se": 24}, "structure": {"method": "A learned potential's quench, last relaxed in r²SCAN+rVV10 by our DFT code.", "cubic_cell_side_angstrom": 14.289, "positions_angstrom": {"P": [[5.38, 7.68, 8.42], [10.99, 9.27, 8.69], [1.4, 0.77, 13.6], [13.75, 1.92, 4.26], [2.91, 2.95, 5.25], [5.14, 2.45, 9.51], [13.62, 7.1, 0.74], [11.52, 3.11, 2.03], [5.98, 3.87, 5.04], [7.36, 6.12, 0.16], [2.42, 8.56, 9.82], [1.71, 6.83, 12.71], [11.71, 6.15, 7.84], [5.99, 11.65, 3.31]], "S": [[10.39, 8.86, 3.11], [12.45, 13.86, 9.16], [0.57, 8.75, 9.42], [13.29, 3.42, 11.91], [6.54, 4.17, 14.1], [0.71, 11.64, 0.22], [3.73, 12.6, 6.17], [5.61, 10.8, 12.72], [10.83, 13.91, 0.82], [14.1, 0.15, 12.27], [2.6, 1.39, 3.88], [4.37, 13.66, 9.35], [8.99, 12.93, 3.94], [5.42, 9.39, 9.74], [14.1, 5.45, 2.0], [1.26, 7.9, 0.19], [3.89, 4.16, 9.9], [10.05, 13.42, 11.85], [10.48, 5.25, 6.66], [3.4, 1.17, 9.27], [6.46, 6.18, 9.44], [13.3, 3.85, 0.96], [9.5, 0.87, 10.92], [8.02, 2.28, 6.93], [4.79, 2.4, 6.02], [3.07, 8.25, 11.84], [8.08, 2.88, 0.17], [4.64, 5.54, 5.12], [6.24, 7.87, 6.7], [12.19, 7.97, 3.83], [5.19, 5.42, 10.86], [3.27, 4.61, 3.92], [13.05, 3.82, 4.87], [11.35, 4.28, 3.69], [5.69, 11.93, 0.07], [1.59, 3.18, 6.63], [8.34, 10.03, 10.78], [5.25, 13.39, 2.87], [9.67, 9.69, 13.85], [6.63, 3.39, 3.28], [3.6, 10.26, 9.38], [7.46, 11.46, 11.8], [1.07, 2.3, 2.84], [9.49, 8.72, 12.17], [0.23, 6.2, 11.68], [4.66, 10.12, 3.88], [13.6, 5.33, 8.04], [14.21, 2.86, 10.21], [12.21, 8.12, 7.28], [9.38, 1.75, 5.51], [6.4, 7.33, 13.27], [9.46, 7.81, 9.05], [7.43, 4.24, 6.52], [2.19, 3.85, 14.15], [9.0, 8.14, 4.36], [2.41, 2.38, 12.62], [1.9, 11.0, 1.82], [11.25, 13.63, 7.52], [3.22, 5.42, 13.43], [0.96, 12.18, 7.91], [3.32, 7.17, 8.45], [12.21, 1.31, 2.98], [10.0, 10.39, 7.15], [6.91, 6.91, 2.05]], "Se": [[12.49, 1.5, 12.86], [13.66, 12.02, 9.41], [1.96, 11.62, 12.74], [9.1, 13.49, 13.87], [12.95, 3.21, 8.43], [13.97, 12.12, 4.48], [9.65, 5.77, 0.05], [13.67, 8.72, 2.47], [5.38, 13.4, 7.4], [9.56, 12.33, 8.11], [7.41, 0.38, 10.28], [1.68, 12.6, 3.3], [7.53, 11.65, 5.01], [0.38, 10.79, 6.27], [3.08, 13.73, 12.79], [6.95, 10.67, 1.54], [5.98, 1.77, 11.53], [10.9, 6.42, 9.98], [11.58, 11.86, 1.44], [8.22, 0.71, 3.9], [11.76, 10.73, 13.75], [9.54, 3.78, 13.07], [4.31, 10.47, 6.06], [8.24, 6.14, 3.66]]}}, "density": {"method": "The volume that VASP's r²SCAN+rVV10 gave after the learned potential's quench.", "known_error": "It was about 4% under the measured density in 32 chalcogenide glasses and films.", "g_per_cm3": 2.49}, "thermal_conductivity": {"method": "Calculated by the harmonic theory of Allen and Feldman, in r²SCAN+rVV10 without spin, by our plane-wave PAW DFT code. That relaxed the cell's atoms again at its volume, to 0.003 eV/Å, and found its force constants by perturbation theory, at 300 eV and Γ. They were interpolated to 4×4×4 wavevectors, with the long-ranged forces of the Born charges. A mode's diffusivity sums its couplings to the others by the heat flux, and we gave that sum's delta function a Gaussian's standard deviation of 0.59 meV, which is four spacings of the lower half of the modes. The modes have Bose–Einstein statistics, and the structure is frozen at every temperature. Anharmonicity, the long free paths of sound waves, any electrons' heat and a film's interfaces are left out.", "known_error": "It usually reads low, and it failed its check on changes. For about 35 chalcogenide glasses and films at room temperature, it gave a median of about 0.75 of the measured value, and 0.6 to 1.15 for eight in ten. Most bulk selenides read about 0.7, as did Ge₂Sb₂Te₅, the best-measured film, while one laboratory's films and two Te-rich glasses mostly read high. It followed the changes among bulk Ge–Ga–Se glasses, but among like tellurides it did worse than assuming none. Other temperatures are unchecked, and many such glasses soften or crystallise below 600 K.", "at_300_k_w_per_m_k": 0.131, "along_x_y_and_z_at_300_k_w_per_m_k": [0.119, 0.138, 0.136], "by_temperature_w_per_m_k": {"100 K": 0.117, "150 K": 0.125, "200 K": 0.128, "250 K": 0.13, "300 K": 0.131, "400 K": 0.132, "500 K": 0.133, "600 K": 0.133}}, "dielectric_response": {"method": "Perturbation theory in r²SCAN+rVV10 by our DFT code, on one shifted k-point, with the ions' part from the harmonic modes at Γ. One soft mode can dominate that part in a cell.", "known_error": "These weren't checked against measurements, and defect levels in a quenched cell's gap can inflate them. In 99 chalcogenide cells the electronic constant was a median 6% above that of a method in VASP, and the static one 9%.", "electronic_dielectric_constant": 4.9, "static_dielectric_constant": 5.74, "mean_born_charges_e": {"P": 1.9, "S": -0.44, "Se": 0.06}}, "run_times": ["r²SCAN+rVV10 relaxation, perturbation theory with a field and Allen–Feldman sums in our DFT code (102 atoms): 692 s on 16 vCPUs (AMD EPYC)."]}